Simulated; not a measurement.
{"subject": "Zn₂SnO₄ with Al on 12.5% of the Zn sites (3.1×10²¹ cm⁻³)", "series": ["Dopants on 12.5% of the Zn sites of Zn₂SnO₄ (3.1×10²¹ cm⁻³)", "Al on Zn in Zn₂SnO₄"], "host": {"name": "Zn₂SnO₄", "space_group": "P4_122", "conventional_vectors_ang": {"a": [6.133, 0.0, 0.0], "b": [0.0, 6.133, 0.0], "c": [0.0, 0.0, 8.615]}, "about": "Its lattice was relaxed beforehand in our DFT code, with r²SCAN. It's an inverse spinel with its octahedral Zn and Sn ordered.", "conduction_edge_at": "Γ", "valence_edge_at": "0.56 of the way from Γ to Z"}, "cell": {"about": "One neutral dopant in a periodic cell with the undoped lattice, so the dopants form an ordered array, all of them substitutional, with no pairs, clusters or compensating defects. It doesn't show whether so much can be dissolved, or how much of it would be active in a real sample. In particular, one neutral dopant can't form a negative DX centre by taking another's electron.", "formula": "Zn7Sn4O16Al", "nearest_dopants_apart_ang": 6.1, "vectors_ang": [[6.133, 0.0, 0.0], [0.0, 6.133, 0.0], [0.0, 0.0, 8.615]]}, "structure": {"method": "r²SCAN in VASP 6.6.1 (our patched build), on a k-mesh of 4×4×4, shifted off Γ, with our own optimiser. PBEsol first relaxed 12 starts with no symmetry in a cell of 56 atoms: the dopant on each of the 2 distinct sites, and on the best one or two, with its neighbours moved out or in, with a bond broken in either of two ways, and shaken. r²SCAN then relaxed the lowest few there, each with the symmetry that it nearly had, and the best once more with no symmetry and a bond stretched. The lowest, and up to three others that might be lower at this concentration, were then relaxed in this cell. A form with less symmetry is taken only if it's lower by about 0.03 eV. In r²SCAN, a dopant whose valence differs from the replaced atom's began with a moment, and unless one is given lost it, or was lower without it. A hybrid's own relaxation, which wasn't run, might trap a carrier that this leaves free.", "site": "Zn 4a, beside 6 O", "point_group": "2", "keeps_the_site's_symmetry": true, "dopant's_move_ang": 0.06, "bonds_ang": ["O 1.918", "O 1.918", "O 1.922", "O 1.922", "O 2.026", "O 2.026"], "the_replaced_atom's_bonds_ang": ["O 2.049", "O 2.049", "O 2.109", "O 2.109", "O 2.211", "O 2.211"], "atoms_near_the_dopant_ang": ["Al 0.000 0.000 0.000", "O -1.421 -1.287 0.018", "O 1.421 -1.287 -0.018", "O 0.022 0.120 -1.918", "O -0.022 0.120 1.918", "O 1.455 1.408 -0.057", "O -1.455 1.408 0.057", "Zn -1.375 -1.440 2.168", "Zn 1.375 -1.440 -2.168", "Sn -1.432 1.625 2.166", "Sn 1.432 1.625 -2.166"]}, "lattice_strain": {"method": "r²SCAN in VASP 6.6.1 (our patched build): the doped cell's stress, less the undoped cell's and corrected for the plane waves' cutoff and the forces left on its atoms, over the host's stiffness. This is the strain that would free the cell, to first order, averaged over the dopant's orientations. It includes the free carriers' own effect. The bands below are at the undoped lattice, and the gap's further change is the undoped host's under this strain, in r²SCAN.", "known_error": "Against measured lattices, for 17 dopants in Si, Ge, diamond, GaAs, GaSb and two oxides, the median error in the strain over the dopants' density was 0.25 Å³, or 9%, with every sign right, which passed our check. In those oxides, Nb's in SrTiO₃ was 1% too large, and Sn's in In₂O₃ 37% too small. It has no layered host.", "mean_linear_strain_percent": -0.029, "by_axis_percent": {"across c": -0.145, "along c": 0.203}, "linear_strain_over_the_dopants'_density_ang3": -0.09, "gap's_further_change_eV": -0.004}, "bands": {"method": "Each method is a self-consistent run in VASP 6.6.1 (our patched build) on the structure above, with a Gaussian smearing of 0.08 eV and no spin–orbit coupling. Our own script unfolds its orbitals by projecting them on the host's Bloch states. A doped cell's band edge is where most of the weight of the host's edge state has gone, so the dopant's own states may lie in the gap beyond it. Where the dopant splits degenerate states, an edge or valley is the mean of those that fold onto one k-point of the cell. Changes are from the same cell with no dopant, and an edge's own shift is against the mean potential at the cores of the host's atoms beyond the dopant's neighbours. A share on an atom is that of the weight within all the atoms' spheres. Carriers count as free where over half of their orbital (or 35%, if that gives a whole number of them) lies on the host's few states nearest the edge, or nearly all on its nearest dozen, and the edge itself holds some. Two filled orbitals that share one such state evenly count as one. The plane waves reach 430 eV, with the PAW files Al_GW, O_GW, Sn_d and Zn_GW. The undoped host's Fermi surface for that many carriers comes from fine k-meshes of its primitive cell, in the same method, at 0 K, and gives the rigid bands' values. The unfolded band's shift and slope at one pair of k-points then give the values with the dopant, and those with the same carriers in a uniform background in its place. Those points lie away from the array's Bragg planes, on HSE06's surface for the nearest of 0.5, 1, 2 or 3 carriers in the cell. An ordered array also slows an orbital just by mixing in the host's states that it folds nearby, as a random alloy wouldn't. So the slope is divided by that which the same mixture of up to 14 of the nearest would have in the rigid bands. The Fermi level and the edges keep the array's repulsion between those states, except among nearly level ones, whose mean is taken. The optical mass is ne²/ε₀ωp², with ωp unscreened, so a measured plasma edge lies lower by about √ε∞. It has no enhancement by phonons. None of these functionals has the carriers' dynamical screening, which narrows a real doped crystal's gap, and only the hybrid has part of their exchange. The absorption edge is the lowest vertical transition that the carriers don't block, whether or not it's allowed, with no excitons or band tails. The band that holds no carriers is taken to shift as its edge does.", "known_error": "The masses missed our check against measured plasma energies: for 10 pairs of host and dopant, HSE06's median error was 32%, and the meta-GGAs' 19 to 34%. In HSE06, Mo in In₂O₃ got no mass, and counts as a miss. P in Ge was within 1%, Sn in In₂O₃ about 10% too light, C in GaAs 45% too heavy, and Nb in SrTiO₃ 65% too light. Two labs' masses for Al in ZnO themselves differ by a factor of 1.8. The rise of the absorption edge, or of the Fermi level over the valence edge, missed our check: for 10 donors in oxides and GaN, HSE06's was always above the measured one, by a median of 0.24 eV, or 82%, and the meta-GGAs' by 0.23 to 0.29 eV. It had the right order in 39 of the 41 pairs of one lab's samples that differ by over 0.05 eV. The gap's narrowing by carriers missed our check: for Si in β-Ga₂O₃ and Zn in GaAs, HSE06 gave only about 12% of that inferred from measurements, and the meta-GGAs about 5%. In our tests on F in ZnO and Al in Si, a cutoff of 620 eV with finer grids moved the meta-GGAs' change of gap, Fermi level and mass by at most 1%. For Al in 54 atoms of Si, a finer k-mesh moved HSE06's by 3%, 1% and under 1%. The array's shape matters. For 147 dopants in two shapes of cell, scaled to one concentration, r²SCAN's change of gap differed by a median of 0.012 eV (28% of it), and for one in ten by over 0.04 eV, or more than its own size. Between two shapes of cell, for 120 donors and acceptors in r²SCAN, the dopant's effect on the Fermi level differed by a median of 0.006 eV (2% of its depth), and for one in ten by over 0.04 eV (9%). Its effect on the mass differed by under 4% of the mass for nine in ten. ", "HSE06, a screened hybrid": {"k_mesh": "3×3×3, through Γ", "spin": "It was run without spin.", "outcome": "Each dopant gives 1 free electron to the host's conduction band, or 3.1×10²¹ cm⁻³.", "undoped_gap_eV": 3.228, "conduction_edge": {"shift_eV": -0.43, "weight_kept_percent": 99, "on_the_dopant_percent": 2.1}, "valence_edge": {"note": "It isn't well defined, since the dopant spreads its weight over levels that lie well apart.", "split_between": [{"shift_eV": -1.509, "weight_percent": 10}, {"shift_eV": -0.087, "weight_percent": 49}, {"shift_eV": 0.079, "weight_percent": 24}]}, "free_electrons": {"with_the_dopant": {"fermi_level_above_the_conduction_edge_eV": 1.973, "optical_mass_in_electron_masses": 0.565, "unscreened_plasma_energy_eV": 2.75}, "undoped_in_a_uniform_background": {"gap_change_eV": -0.291, "fermi_level_above_the_conduction_edge_eV": 2.056, "absorption_edge's_rise_eV": 1.761, "optical_mass_in_electron_masses": 0.533, "unscreened_plasma_energy_eV": 2.83}, "undoped_with_rigid_bands": {"fermi_level_above_the_conduction_edge_eV": 1.938, "absorption_edge's_rise_eV": 1.935, "optical_mass_in_electron_masses": 0.56, "optical_mass_by_axis": {"across c": 0.571, "along c": 0.54}, "unscreened_plasma_energy_eV": 2.76, "states_at_the_fermi_level_per_eV_cm3": 3.4e+21}}, "band_at_the_fermi_surface": {"slope_over_the_undoped_band's": 0.99, "with_only_the_seven_nearest_put_down_to_the_array": 0.99, "with_the_array's_own_slowing": 0.99, "weight_kept_percent": 96, "on_the_dopant_percent": 0.9, "mostly_in_its_shell": "s", "on_the_replaced_atom_when_undoped_percent": 1.8}}, "r²SCAN, a meta-GGA": {"k_mesh": "6×6×6, shifted off Γ", "spin": "It was run without spin.", "outcome": "Each dopant gives 1 free electron to the host's conduction band, or 3.1×10²¹ cm⁻³.", "undoped_gap_eV": 2.006, "conduction_edge": {"shift_eV": -0.178, "weight_kept_percent": 99, "on_the_dopant_percent": 2.2}, "valence_edge": {"note": "It isn't well defined, since the dopant spreads its weight over levels that lie well apart.", "split_between": [{"shift_eV": -1.587, "weight_percent": 9}, {"shift_eV": -0.095, "weight_percent": 48}, {"shift_eV": 0.071, "weight_percent": 26}]}, "free_electrons": {"with_the_dopant": {"fermi_level_above_the_conduction_edge_eV": 1.851, "optical_mass_in_electron_masses": 0.616, "unscreened_plasma_energy_eV": 2.63}, "undoped_in_a_uniform_background": {"gap_change_eV": -0.042, "fermi_level_above_the_conduction_edge_eV": 1.935, "absorption_edge's_rise_eV": 1.885, "optical_mass_in_electron_masses": 0.578, "unscreened_plasma_energy_eV": 2.71}, "undoped_with_rigid_bands": {"fermi_level_above_the_conduction_edge_eV": 1.912, "absorption_edge's_rise_eV": 1.904, "optical_mass_in_electron_masses": 0.584, "optical_mass_by_axis": {"across c": 0.594, "along c": 0.564}, "unscreened_plasma_energy_eV": 2.7, "states_at_the_fermi_level_per_eV_cm3": 3.6e+21}, "rigid_bands'_change_with_spin_orbit_coupling": {"fermi_level's_depth_eV": -0.001, "optical_mass_percent": 0}}, "band_at_the_fermi_surface": {"slope_over_the_undoped_band's": 0.95, "with_only_the_seven_nearest_put_down_to_the_array": 0.95, "with_the_array's_own_slowing": 0.94, "weight_kept_percent": 96, "on_the_dopant_percent": 0.9, "mostly_in_its_shell": "s", "on_the_replaced_atom_when_undoped_percent": 1.9}}, "TASK, a meta-GGA made for band gaps": {"k_mesh": "6×6×6, shifted off Γ", "spin": "It was run without spin.", "outcome": "Each dopant gives 1 free electron to the host's conduction band, or 3.1×10²¹ cm⁻³.", "undoped_gap_eV": 2.893, "conduction_edge": {"shift_eV": -0.252, "weight_kept_percent": 99, "on_the_dopant_percent": 1.7}, "valence_edge": {"note": "It isn't well defined, since the dopant spreads its weight over levels that lie well apart.", "split_between": [{"shift_eV": -1.683, "weight_percent": 8}, {"shift_eV": -0.111, "weight_percent": 47}, {"shift_eV": 0.071, "weight_percent": 26}]}, "free_electrons": {"with_the_dopant": {"fermi_level_above_the_conduction_edge_eV": 1.742, "optical_mass_in_electron_masses": 0.644, "unscreened_plasma_energy_eV": 2.57}, "undoped_in_a_uniform_background": {"gap_change_eV": -0.104, "fermi_level_above_the_conduction_edge_eV": 1.843, "absorption_edge's_rise_eV": 1.728, "optical_mass_in_electron_masses": 0.598, "unscreened_plasma_energy_eV": 2.67}, "undoped_with_rigid_bands": {"fermi_level_above_the_conduction_edge_eV": 1.801, "absorption_edge's_rise_eV": 1.791, "optical_mass_in_electron_masses": 0.612, "optical_mass_by_axis": {"across c": 0.628, "along c": 0.583}, "unscreened_plasma_energy_eV": 2.64, "states_at_the_fermi_level_per_eV_cm3": 3.8e+21}}, "band_at_the_fermi_surface": {"slope_over_the_undoped_band's": 0.95, "with_only_the_seven_nearest_put_down_to_the_array": 0.95, "with_the_array's_own_slowing": 0.94, "weight_kept_percent": 96, "on_the_dopant_percent": 0.7, "mostly_in_its_shell": "s", "on_the_replaced_atom_when_undoped_percent": 1.6}}, "LAK, a meta-GGA made for gaps and bonding": {"k_mesh": "6×6×6, shifted off Γ", "spin": "It was run without spin.", "outcome": "Each dopant gives 1 free electron to the host's conduction band, or 3.1×10²¹ cm⁻³.", "undoped_gap_eV": 2.266, "conduction_edge": {"shift_eV": -0.173, "weight_kept_percent": 99, "on_the_dopant_percent": 2.2}, "valence_edge": {"note": "It isn't well defined, since the dopant spreads its weight over levels that lie well apart.", "split_between": [{"shift_eV": -1.603, "weight_percent": 8}, {"shift_eV": -0.093, "weight_percent": 47}, {"shift_eV": 0.077, "weight_percent": 26}]}, "free_electrons": {"with_the_dopant": {"fermi_level_above_the_conduction_edge_eV": 1.84, "optical_mass_in_electron_masses": 0.601, "unscreened_plasma_energy_eV": 2.66}, "undoped_in_a_uniform_background": {"gap_change_eV": -0.02, "fermi_level_above_the_conduction_edge_eV": 1.916, "absorption_edge's_rise_eV": 1.891, "optical_mass_in_electron_masses": 0.564, "unscreened_plasma_energy_eV": 2.75}, "undoped_with_rigid_bands": {"fermi_level_above_the_conduction_edge_eV": 1.902, "absorption_edge's_rise_eV": 1.896, "optical_mass_in_electron_masses": 0.568, "optical_mass_by_axis": {"across c": 0.577, "along c": 0.55}, "unscreened_plasma_energy_eV": 2.74, "states_at_the_fermi_level_per_eV_cm3": 3.5e+21}}, "band_at_the_fermi_surface": {"slope_over_the_undoped_band's": 0.95, "with_only_the_seven_nearest_put_down_to_the_array": 0.95, "with_the_array's_own_slowing": 0.94, "weight_kept_percent": 97, "on_the_dopant_percent": 1.0, "mostly_in_its_shell": "s", "on_the_replaced_atom_when_undoped_percent": 2.0}}, "agreement": "The methods agree on the number of free carriers. Against the rigid bands', the optical mass changes by no more than 8% in HSE06, r²SCAN, TASK and LAK."}, "run_times": ["PBEsol relaxation of a doped cell in VASP, 12 runs (56 atoms): 204 to 831 s each on 8 vCPUs (AMD EPYC, Intel Xeon).", "r²SCAN relaxation of a doped cell in VASP, 3 runs (56 atoms): 984 to 2,651 s each on 32 vCPUs (AMD EPYC, Intel Xeon).", "r²SCAN relaxation of a doped cell in VASP (28 atoms): 446 s on 16 vCPUs (Intel Xeon).", "r²SCAN bands of the doped cell in VASP (28 atoms): 604 s on 16 vCPUs (AMD EPYC).", "r²SCAN stress of the doped cell in VASP (28 atoms): 660 s on 16 vCPUs (AMD EPYC).", "r²SCAN stress of the undoped cell in VASP (28 atoms): 260 s on 16 vCPUs (Intel Xeon).", "r²SCAN bands of the undoped cell in VASP (28 atoms): 406 s on 16 vCPUs (AMD EPYC).", "r²SCAN bands of the undoped cell with carriers in a uniform background in VASP (28 atoms): 432 s on 16 vCPUs (AMD EPYC).", "TASK bands of the doped cell in VASP (28 atoms): 697 s on 16 vCPUs (AMD EPYC).", "TASK bands of the undoped cell in VASP (28 atoms): 573 s on 16 vCPUs (Intel Xeon).", "TASK bands of the undoped cell with carriers in a uniform background in VASP (28 atoms): 384 s on 16 vCPUs (Intel Xeon).", "LAK bands of the doped cell in VASP (28 atoms): 744 s on 16 vCPUs (AMD EPYC).", "LAK bands of the undoped cell in VASP (28 atoms): 308 s on 16 vCPUs (Intel Xeon).", "LAK bands of the undoped cell with carriers in a uniform background in VASP (28 atoms): 329 s on 16 vCPUs (AMD EPYC).", "HSE06 bands of the doped cell in VASP (28 atoms): 3,409 s on 32 vCPUs (AMD EPYC).", "HSE06 bands of the undoped cell in VASP (28 atoms): 2,607 s on 32 vCPUs (AMD EPYC).", "HSE06 bands of the undoped cell with carriers in a uniform background in VASP (28 atoms): 3,022 s on 32 vCPUs (AMD EPYC)."]}